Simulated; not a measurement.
{"formula": "SrCu6Zn6", "space_group": "Immm", "property": "orbital make-up of the electronic states", "method": {"name": "r²SCAN, with Löwdin's projections of the states", "program": "our DFT code", "known_error": "In our tests on 61 crystals, our DFT code and VASP agreed within 0.05 eV on a centre and 1 point on a share nine times in ten, but another choice of orbitals often changes a share by 10 to 60% of itself, and typically moves a centre by 0.1 eV, or by 0.3 for an early metal's d and 0.7 for a metal's p."}, "notes": ["Our DFT code projects the states on free atoms' orbitals, made orthogonal by Löwdin's method, and our own script averages over energy, so counts and shares are approximate.", "A shell's centre is the mean energy of the middle 80% of its filled states, over all its element's atoms, and its marks are the means around their 10% and 90% points. Its count includes its share of the bonds, so a formally empty shell has one too.", "In our tests against measurement (in arXiv:1505.05245 and arXiv:2007.11150), r²SCAN put the d states of Zn and Cd 1.6 to 3.2 eV too high.", "Energies are from the Fermi level, and states are counted down to −12 eV, or −17 for Zn 3d. A shell may have gaps between its marks, so its centre is a mean and needn't be a level. Weight in a distant band can pull a mark far out, and the centre too.", "Densities of states are of both spins, and are converged to about 5%, except beside narrow peaks and in dips. Those at the Fermi level are averaged over about 0.1 eV, so beside a steep edge they take in its tail.", "The empty d shell of Sr is projected on for the shares, and not for the counts.", "The d shell of Sr is wide enough to take in part of the neighbours' states, so its weight at the Fermi level can be too high."], "caution": "Some of these results are doubtful; see the notes after them.", "values": {"filled_shells": {"Cu 3d": {"electrons_per_atom": 9.8, "centre_eV": -3.24, "lower_mark_eV": -4.4, "upper_mark_eV": -2.3}, "Zn 3d": {"electrons_per_atom": 10.0, "centre_eV": -7.61, "lower_mark_eV": -8.0, "upper_mark_eV": -7.2}}, "states_at_the_fermi_level_per_eV_per_atom": 0.33, "mean_states_per_eV_per_atom_in_ranges_from_the_fermi_level": {"−1.5 to 0 eV": 0.33, "−0.3 to 0 eV": 0.33, "0 to 0.3 eV": 0.38, "0 to 1.5 eV": 0.32}, "shares_at_the_fermi_level_percent": {"Sr 4d": 19, "Cu 3d": 12, "Zn 3d": 1, "the rest": 69}, "states_at_the_fermi_level_per_eV_per_atom_of_its_element": {"Sr 4d": 0.8, "Cu 3d": 0.083, "Zn 3d": 0.006}}, "structure": {"cell": {"a": 4.882, "b": 8.704, "c": 8.865}, "sites": [["Sr", "2a", 0, 0, 0], ["Cu", "4h", 0, 0.263, 0.5], ["Cu", "8k", 0.25, 0.25, 0.25], ["Zn", "4g", 0, 0.3509, 0], ["Zn", "4i", 0, 0, 0.3541], ["Zn", "4j", 0.5, 0, 0.2204]], "relaxed_in": "r²SCAN", "starting_structure": "a calculated one from the Alexandria database"}, "ground_state": {"method": "r²SCAN", "program": "our DFT code", "energy_above_hull_meV_per_atom": 47, "magnetic_order": "none"}, "notes_on_the_results": {"notes": ["Within 1.5 eV of the Fermi level the density of states, per eV and atom and averaged over about 0.1 eV, is highest (0.42) at +0.30 eV. Within 1.5 eV of the Fermi level it is lowest (0.20) at the upper end of that range.", "The rest of the states lies in shells that aren't named, such as most elements' outer s, or in no orbital, as between the atoms. At the Fermi level it is so large that the named shells are a poor description. Most metals' empty p shells aren't projected on, so their neighbours' counts and shares take in part of that weight."]}, "run_times": {"this_property": ["Our DFT code, r²SCAN single point with density of states, 2 runs (13 atoms, 8×8×8 k-mesh, 15×15×15 k-mesh for the density of states): 63 to 65 s each on 16 vCPUs (AMD EPYC).", "Of these, the runs added for the analysis of the shells (methods run: r²SCAN) used 17 vCPU-minutes.", "Of these, the runs added for the analysis of the Fermi level (methods run: r²SCAN) used 17 vCPU-minutes.", "A calculation may also rest on runs that weren't added for it."]}}